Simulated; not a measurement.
{"formula": "Ac2NiCoO6", "space_group": "R-3", "property": "magnetic ordering temperature, exchange couplings and magnons", "method": {"name": "r²SCAN linear response, with a classical Monte Carlo", "program": "The DFT code and UppASD 6.0.2"}, "notes": ["The spins are turned slightly, with all the electrons free to relax, and the energy is mapped on E = −Σ J e·e over pairs of unit vectors, so a positive J favours parallel spins.", "The response leaves out the U with which the crystal was relaxed.", "The Curie–Weiss temperature is much rougher than an ordering temperature, and can have the wrong sign where couplings compete.", "A coupling's neighbours are the number of such pairs that an atom of its first site has, on average.", "The values leave out spin–orbit coupling.", "The remaining notes are on the crystal's structure and ground state.", "In our tests on oxides, the gap in r²SCAN with a U missed measured ones by 0.5 eV on average, and was about as often too wide as too narrow.", "r²SCAN+U can choose the wrong magnetic order, or give one to a crystal that really has none."], "caution": "Some of these results are doubtful; see the notes after them.", "structure": {"cell": {"a": 5.539, "c": 13.524}, "sites": [["Ni", "3a", 0, 0, 0], ["Co", "3b", 0, 0, 0.5], ["Ac", "6c", 0, 0, 0.25], ["O", "18f", 0.0088, 0.4856, 0.2483]], "relaxed_in": "r²SCAN+U (U = 2.4 eV on Ni and 2.3 eV on Co)", "starting_structure": "a guess, made by putting other elements into another crystal's structure, and relaxing or resizing it with learned potentials"}, "values": {"curie_temperature_K": 258, "mean_field_temperature_K": 500, "curie_weiss_temperature_K": 464, "model_keeps_the_order": true, "magnon_bandwidth_meV": 459, "mean_spins_with_what_they_induce_μB": {"Ni": 1.59, "Co": 1.41}, "chief_couplings": [{"pair": "Ni–Co", "distance_Å": 3.91, "neighbours": 6, "J_meV": 28.5}, {"pair": "Ni–Ni", "distance_Å": 5.53, "neighbours": 12, "J_meV": -1.2}, {"pair": "Ni–Ni", "distance_Å": 7.83, "neighbours": 6, "J_meV": -11.7}, {"pair": "Co–Co", "distance_Å": 5.53, "neighbours": 12, "J_meV": -1.1}]}, "ground_state": {"method": "r²SCAN+U", "program": "dft", "energy_above_hull_meV_per_atom": 0, "magnetic_order": "ferromagnetic"}, "notes_on_the_results": {"notes": ["In this calculation it is an insulator, with a gap of 0.30 eV. That is judged on a k-mesh, between whose points so narrow a gap may close.", "All of one atom's couplings add up to: Ni +89.9, Co +161 meV. The model fades them out between 7 and 14 Å, and each sum is of the faded ones, though the chief couplings are given whole.", "In the model this order is stable against every small turn, so no spiral, canting or other order lies lower.", "The order's stiffness depends on distant couplings, which fade out of the model between 7 and 14 Å, so the Monte Carlo's figure is rough.", "The magnons are from linear spin-wave theory without anisotropy, and the stiffness D of ħω = Dq² is 52 meV Å². That is an exchange stiffness A of 0.52 pJ/m. But the long waves depend too much on distant couplings for that to be given as a value.", "The response is on a k-mesh of 216 points, with a smearing of 0.05 eV.", "With the same couplings, quantum spins that all had one S would have mean-field and Curie–Weiss temperatures (S + 1)/S times as large as these classical ones. But the model's moments differ in size, and if the real spins do too, no such factor holds.", "For Cr, Mn, Fe and Ni, r²SCAN's couplings are usually too strong (judging by Alaei et al., arXiv:2504.15764). Classical spins order too low, which partly hides that in the temperature."]}, "run_times": {"this_property": ["r²SCAN single point (10 atoms, 5×5×5 k-mesh, spin-polarised, light settings): 26 s on 4 vCPUs (Intel Xeon).", "r²SCAN single point with exchange couplings (10 atoms, 6×6×6 k-mesh, spin-polarised): 6.1 min on 4 vCPUs (Intel Xeon).", "UppASD, classical Heisenberg Monte Carlo temperature scan with the model's ground state and spin waves (2 spins and 178 couplings per cell, supercells of some thousands of spins): 1.8 min on 2 vCPUs (AMD EPYC).", "Together these used 30 vCPU-minutes."]}}